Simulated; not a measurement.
{"formula": "Ni2VGa", "space_group": "Fm-3m", "property": "relaxed structure and ground state", "method": {"name": "r²SCAN+rVV10", "program": "dft", "in_general": "The crystal is relaxed with density functional theory in a plane-wave PAW code, using r²SCAN+rVV10, with spin. That is r²SCAN, a meta-GGA functional, with the nonlocal rVV10 term for dispersion forces. DFT starts from a learned potential's guess (PET-MAD or PET-OMat) where that lies near the starting structure, and from the starting structure too where the guess goes far. A few collinear magnetic orders are tried wherever a moment survives, and the relaxation keeps the starting symmetry unless such an order lowers it. All this is at 0 K, for perfectly ordered crystals, without zero-point energy, spin–orbit coupling or a Hubbard U."}, "notes": ["This is the lowest state found from seven collinear starts."], "structure": {"cell": {"a": 5.724}, "sites": [["Ni", "8c", 0.25, 0.25, 0.25], ["V", "4a", 0, 0, 0], ["Ga", "4b", 0.5, 0.5, 0.5]], "relaxed_in": "r²SCAN+rVV10", "starting_structure": "a measured one from the Crystallography Open Database", "before_relaxation": {"space_group": "Fm-3m", "cell": {"a": 5.806}, "sites": [["Ni", "8c", 0.25, 0.25, 0.25], ["V", "4a", 0, 0, 0], ["Ga", "4b", 0.5, 0.5, 0.5]]}}, "values": {"volume_Å3_per_atom": 11.72, "density_g_per_cm3": 8.43, "formation_energy_eV_per_atom": -0.314, "cohesive_energy_eV_per_atom": 4.76, "band_gap_eV": 0.0, "magnetic_order": "none"}, "measured": ["Measured at an unlisted temperature: a = 5.806 Å (Dopovidi Akademii Nauk Ukrains'koi RSR, page 1329, 1962; COD 1522462). The relaxed volume is 4.2% smaller."], "notes_on_the_results": {"notes": ["Relaxed Ni₂VGa: space group Fm-3m, 4 atoms in the primitive cell, 11.72 Å³ per atom, 8.43 g/cm³", "Neighbours: Ni has 4 Ga at 2.48 Å, 4 V at 2.48 Å and 6 Ni at 2.86 Å. V has 8 Ni at 2.48 Å and 6 Ga at 2.86 Å. Ga has 8 Ni at 2.48 Å and 6 V at 2.86 Å.", "Formation energy: −0.314 eV per atom, from ferromagnetic fcc Ni (space group Fm-3m), bcc V (space group Im-3m) and α-Ga (space group Cmce).", "Magnetism: no moments.", "Band gap (r²SCAN+rVV10): none, so it is a metal. The density of states at the Fermi level, averaged over about 0.1 eV, is 0.71 per eV per atom."]}, "run_times": {"this_calculation": ["r²SCAN+rVV10 single point, 13 runs: from 6 s (4 atoms, 864 k-points, light settings) to 29 s (8 atoms, 432 k-points, spin-polarised, light settings) on 4 vCPUs (Intel Xeon), summing to 2.8 min.", "r²SCAN+rVV10 relaxation (4 atoms, 9×9×9 k-mesh, 4 steps): 9 s on 4 vCPUs (Intel Xeon).", "r²SCAN+rVV10 relaxation, 3 runs (4 atoms, 17×17×17 k-mesh, 4 steps): from 4 s to 6 s (spin-polarised) on 16 vCPUs (AMD EPYC), summing to 16 s.", "r²SCAN+rVV10 single point with band energies (4 atoms, 1,024 k-points, bands at 145 k-points): 8 s on 4 vCPUs (Intel Xeon).", "Together these used 17 vCPU-minutes."]}}